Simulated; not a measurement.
{"reaction": "[Ir(NH₃)₅(H₂O)]³⁺ + NH₃ ⇌ [Ir(NH₃)₆]³⁺ + H₂O", "what": "Binding of NH₃, to give Ir(III) with 6 × ammonia, at a net charge of +3", "ligand": {"name": "ammonia", "as_a_neutral_molecule": "NH₃", "SMILES_without_its_movable_protons,_and_with_its_donors_numbered": "[NH3:1]"}, "about": "An equilibrium in water at 25 °C and infinite dilution, of the sort that decides what wet etches, cleans and polishes dissolve and keep in solution. A complex here has one central atom, and is given in its lowest form found, with whatever number of bound waters that has. Ions and ligands are crossed to fill series, so many of these species would really precipitate, polymerise or react further, or form too slowly to be seen, and none of that is considered.", "series": ["Binding of NH₃, to give M(III) with 6 × ammonia, at a net charge of +3", "Binding of L, with a charge of 0, to give Ir(III) with 6 × L, at a net charge of +3", "Binding of NH₃, to give Ir(III) with n × ammonia, at a net charge of +3"], "method": {"solvent": "There are two models of the water, both inside a continuum. The fuller one gives each solute 12 explicit outer waters, beyond any that are bound to its centre. The other has no outer waters. The continuum has no hydrogen bonds, and hydrates small or highly charged ions too weakly, so without outer waters a reaction that neutralises charge is often too favourable by many powers of ten.", "structures": "The learned potential OrbMol-v2, with a cheap continuum and corrections from DFT, searched the number of bound waters, the donors, the protons' places, the shape and the conformation. The lowest forms were then relaxed in B3LYP-D4 by PySCF, in C-PCM water with SMD's radii, with def2-SVP on H to F, def2-TZVP on heavier atoms (less the main groups' f functions), and diffuse functions on N, chalcogens and halogens. They were ranked by their free energy in ωB97M-V, the main method, less 8 kJ/mol for each bound water, which is our estimate of its gain from outer waters. The lowest was given outer waters, as were any close second and any likely form with one or two more bound waters, which may last only among outer ones. The lowest of those was then taken, by that method and the potential's vibrations, or by DFT's own where those were in doubt. It's used in every method. The model with no outer waters uses the form from which that cluster was begun, which needn't be its own lowest. Except under its clusters, a species is described below as it is with no outer waters.", "outer_waters": "The learned potential searched about 250 arrangements of the outer waters on that form, and B3LYP-D4 relaxed the whole of the likeliest cluster in which the solute keeps its protons and ligands. Its vibrations are from one-sided differences of DFT's forces, less the potential's estimate of their anharmonic error. A solute X has the chemical potential of X(H₂O)₁₂, less that of (H₂O)₁₂ at a twelfth of the liquid's concentration. One minimum so stands for the liquid's many arrangements. Bound waters may come off as it relaxes, which leaves more than 12 outer ones, and those further ones are subtracted at water's own chemical potential. The solute's conformation isn't searched again among the waters, so it may keep an inner hydrogen bond that they would really open. A free ligand, or an ion with only water's ligands, usually has the mean of two or three independent searches. Any CCSD(T) value with outer waters is ωB97M-V's, plus what CCSD(T) changes in the reaction without them, in which each proton is for this counted as H₃O⁺ less H₂O. There is none if a species has another form among the waters.", "free_energies": "All methods share the terms for nuclear motion: a rigid rotor with B3LYP-D4's unscaled harmonic vibrations, from differences of its forces, with Grimme's free-rotor entropy for modes under about 100 cm⁻¹. Small imaginary wavenumbers, which waters' nearly free turns often give, count as real. The terms include the spin's multiplicity and the symmetry number, which for a complex and its clusters is that of its donors on the nearest ideal polyhedron, halved if it's chiral and its ligand isn't. A linear complex has the whole molecule's, if that is larger. Other forms, conformers and orbital degeneracy aren't counted. Solutes are at 1 mol/L, and water is the pure liquid.", "energies": "Final energies are single points by PySCF, in the def2-TZVPD basis with density fitting, in SMD's continuum of water at 25 °C, with SMD18's radii for Br and I and at least 2 Å for each metal. Elements past Kr have def2's scalar-relativistic core potentials, and there is no other relativity, no spin–orbit coupling and no counterpoise correction. The second continuum is C-PCM, with 1.2 times the van der Waals radii (1.32 Å for H, and at least 2.4 Å for metals) and no surface tensions. The values in a vacuum are on the same structures. There most ions with two or more negative charges don't bind their last electrons, which only the basis holds in. CCSD(T) is a composite estimate of its basis limit in a vacuum, with ωB97M-V's solvation energy added: Hartree–Fock in quadruple zeta, MP2's correlation extrapolated from triple and quadruple zeta (both by PySCF), and Psi4's DLPNO-CCSD(T) less its local MP2 in triple zeta, with its normal cut-offs, but for a tight one on pairs and looser ones on triples. The bases are jun-cc-pV(n+d)Z for H, B to F and Al to Cl, cc-pwCVnZ for the d block, and aug-cc-pwCVnZ less its highest diffuse shell for the heavier p block, with core potentials from Cu on. The d block's outer cores and the heavier p block's d shells are correlated, and other cores are frozen. On 14 small reactions of ours, the local approximation was 0.014 eV (0.6% of their mean size) from canonical CCSD(T) on average, and at most 0.04 eV (3%), and bound every complex a little too weakly.", "water": "With outer waters, a water molecule's chemical potential is the step from (H₂O)₁₂ to (H₂O)₁₃, by the means of about 16 searches of each. Without them, it's that of one molecule in the continuum, at 55.34 mol/L.", "properties": "Charges, spins and Wiberg's bond orders are of ωB97M-V's orbitals in SMD, in intrinsic atomic orbitals that are built on the free atoms' Hartree–Fock orbitals. The frontier levels are that calculation's too, where the lowest empty one is often a diffuse state, and the dipole is about the centre of mass.", "tests": "Of 464 species that were searched again with twice the starts, 13 came out over 14 kJ/mol lower with outer waters, which is 2.5 powers of ten in a constant, and 13 as much higher. The largest fall was 25 kJ/mol. Of 925 searches of outer waters on ions that had several, 1 ended over 25 kJ/mol above their middle one, or the lower of two. Such a stray is left out, but wouldn't be noticed in a complex with a ligand, which nearly always has only one. In 189 reactions with no outer waters, ωB97M-V/def2-QZVPPD was 2.9 kJ/mol from the main method on average (4.2% of their free energies' mean size). In 189 reactions with no outer waters, ωB97M-V by Psi4 was 0.9 kJ/mol from the main method on average (1.3% of their free energies' mean size).", "runs": "The runs below include those on rival forms, whose warnings needn't apply to the forms that are used."}, "results": [{"model": "with 12 outer waters", "equation": "[Ir(NH₃)₅(H₂O)]³⁺ + NH₃ ⇌ [Ir(NH₃)₆]³⁺ + H₂O", "known_error": "Against 553 binding constants that were measured, or follow from measured constants, ωB97M-V's values with 12 outer waters were 2.5 powers of ten off on average (50% of their mean size), with a mean error of +1.8. The other methods' average misses were: PBE0-D3(BJ) 3.3, r²SCAN-D4 2.9, CCSD(T) 2.5 (on 131). Between like-charged cases that differ only in the ion or the ligand, the 2741 changes were off by 67% of their measured mean size, and 92% of the 1754 of a power of ten or more had the right sign. Within one oxidation state, the 2708 changes were off by 67% of their measured mean size, and 92% of the 1736 of a power of ten or more had the right sign. The check of ωB97M-V, whose marks were 2 powers of ten, 50% and 85%, was missed. For the 270 with a ligand that we class, like this one, as binding by one donor, the mean error was +0.3, with a standard deviation of 1.9. For the 23 with this ligand, the mean error was +1.3, with a standard deviation of 1.1. Too few have this case's charges or this ion to give an error for those.", "scatter": "Independent searches of one solute's outer waters scatter by about 6 kJ/mol, which here is a standard deviation of about 1.5 in the value.", "log₁₀ K of binding": {"ωB97M-V": 7.6, "PBE0-D3(BJ)": 8.0, "r²SCAN-D4": 6.4, "CCSD(T)": 8.4}, "agreement": "The 4 methods agree in sign, and span 2.0, or 26% of ωB97M-V's value. They share the structures and the model of the water, whose errors aren't in that spread."}, {"model": "with no outer waters", "equation": "[Ir(NH₃)₅(H₂O)]³⁺ + NH₃ ⇌ [Ir(NH₃)₆]³⁺ + H₂O", "known_error": "Against 553 binding constants that were measured, or follow from measured constants, ωB97M-V's values with no outer waters were 9.3 powers of ten off on average (185% of their mean size), with a mean error of +9.3. The other methods' average misses were: PBE0-D3(BJ) 10.0, r²SCAN-D4 10.1, LC-ωPBE-D3(BJ) 10.4, CCSD(T) 9.1 (on 188). Between like-charged cases that differ only in the ion or the ligand, the 2741 changes were off by 121% of their measured mean size, and 93% of the 1754 of a power of ten or more had the right sign. Within one oxidation state, the 2708 changes were off by 120% of their measured mean size, and 93% of the 1736 of a power of ten or more had the right sign. The check of ωB97M-V, whose marks were 2 powers of ten, 50% and 85%, was missed. For the 270 with a ligand that we class, like this one, as binding by one donor, the mean error was +6.9, with a standard deviation of 5.1. For the 23 with this ligand, the mean error was +3.0, with a standard deviation of 1.5. Too few have this case's charges or this ion to give an error for those.", "log₁₀ K of binding": {"ωB97M-V": 11.1, "PBE0-D3(BJ)": 12.3, "r²SCAN-D4": 11.4, "LC-ωPBE-D3(BJ)": 12.3, "CCSD(T)": 12.0}, "agreement": "The 5 methods agree in sign, and span 1.2, or 11% of ωB97M-V's value. They share the structures and the model of the water, whose errors aren't in that spread.", "in_another_continuum": {"ωB97M-V in C-PCM": 11.6}}], "free_energy's_parts_kJ_per_mol": {"ωB97M-V energy in a vacuum": -93.2, "ωB97M-V SMD solvation": 13.5, "B3LYP-D4 nuclear motion, with spin and symmetry": 16.3, "total with no outer waters": -63.4, "ωB97M-V change to the model with outer waters": 20.3, "total with 12 outer waters": -43.1}, "species": [{"species": "[Ir(NH₃)₅(H₂O)]³⁺", "spin": "singlet", "spins_tried": ["singlet"], "coordination_number": 6, "shape": "octahedral", "opposite_each_other": ["H₂O and NH₃", "NH₃ and NH₃", "NH₃ and NH₃"], "bonds_to_the_centre": [{"donor": "NH₃", "B3LYP-D4_lengths_Å": [2.065, 2.099, 2.104, 2.104, 2.105], "ωB97M-V_bond_orders": [0.53, 0.44, 0.44, 0.44, 0.44]}, {"donor": "H₂O", "B3LYP-D4_lengths_Å": [2.128], "ωB97M-V_bond_orders": [0.3]}], "ωB97M-V_charges_e": {"Ir": 1.17, "NH₃, on average": 0.32, "H₂O": 0.21}, "most_positive_proton": {"on": "O", "ωB97M-V_charge_e": 0.448, "B3LYP-D4_bond_length_Å": 0.974}, "ωB97M-V_levels_eV": {"highest filled": -10.16, "lowest empty": 0.521}, "ωB97M-V_dipole_D": 2.1, "ωB97M-V_SMD_solvation_energy_kJ_per_mol": -1824.8, "CCSD_T1_diagnostic": 0.0135, "B3LYP-D4_zero_point_energy_kJ_per_mol": 592.4, "symmetry_number": 4, "searched": {"relaxations by the learned potential": 220, "constitutions ranked by DFT": 4, "forms that DFT began to relax": 7}, "its_clusters_with_outer_waters": [{"hydrogen_bonds_given_to_the_outer_waters": 10, "hydrogen_bonds_taken_from_them": 0, "ωB97M-V_charge_on_them_e": 0.46, "B3LYP-D4_bonds_to_the_centre_Å": {"NH₃": [2.076, 2.1, 2.102, 2.103, 2.105], "H₂O": [2.111]}, "ωB97M-V_chemical_potential_less_that_with_no_outer_waters_kJ_per_mol": -21.8}]}, {"species": "NH₃", "spin": "singlet", "most_positive_proton": {"on": "N", "ωB97M-V_charge_e": 0.304, "B3LYP-D4_bond_length_Å": 1.023}, "ωB97M-V_most_negative_donor's_charge_e": -0.91, "ωB97M-V_levels_eV": {"highest filled": -10.225, "lowest empty": 1.528}, "ωB97M-V_dipole_D": 2.06, "ωB97M-V_SMD_solvation_energy_kJ_per_mol": -13.8, "CCSD_T1_diagnostic": 0.0081, "B3LYP-D4_zero_point_energy_kJ_per_mol": 88.7, "symmetry_number": 3, "searched": {"relaxations by the learned potential": 88, "constitutions ranked by DFT": 1, "forms that DFT began to relax": 1}, "its_clusters_with_outer_waters": [{"hydrogen_bonds_given_to_the_outer_waters": 0, "hydrogen_bonds_taken_from_them": 1, "ωB97M-V_charge_on_them_e": -0.11, "ωB97M-V_chemical_potential_less_that_with_no_outer_waters_kJ_per_mol": 13.4}, {"hydrogen_bonds_given_to_the_outer_waters": 0, "hydrogen_bonds_taken_from_them": 1, "ωB97M-V_charge_on_them_e": -0.12, "ωB97M-V_chemical_potential_less_that_with_no_outer_waters_kJ_per_mol": 7.4}, {"hydrogen_bonds_given_to_the_outer_waters": 1, "hydrogen_bonds_taken_from_them": 1, "ωB97M-V_charge_on_them_e": -0.1, "ωB97M-V_chemical_potential_less_that_with_no_outer_waters_kJ_per_mol": 12.0}]}, {"species": "[Ir(NH₃)₆]³⁺", "spin": "singlet", "spins_tried": ["singlet"], "coordination_number": 6, "shape": "octahedral", "bonds_to_the_centre": [{"donor": "NH₃", "B3LYP-D4_lengths_Å": [2.104, 2.106, 2.106, 2.106, 2.106, 2.107], "ωB97M-V_bond_orders": [0.44, 0.44, 0.44, 0.44, 0.44, 0.44]}], "ωB97M-V_charges_e": {"Ir": 1.13, "NH₃, on average": 0.31}, "most_positive_proton": {"on": "N", "ωB97M-V_charge_e": 0.349, "B3LYP-D4_bond_length_Å": 1.025}, "ωB97M-V_levels_eV": {"highest filled": -10.114, "lowest empty": 0.637}, "ωB97M-V_dipole_D": 0.16, "ωB97M-V_SMD_solvation_energy_kJ_per_mol": -1794.3, "CCSD_T1_diagnostic": 0.0134, "B3LYP-D4_zero_point_energy_kJ_per_mol": 629.1, "B3LYP-D4_symmetric_stretch_of_the_bonds_to_the_centre_cm⁻¹": 518, "symmetry_number": 24, "searched": {"relaxations by the learned potential": 264, "constitutions ranked by DFT": 2, "forms that DFT began to relax": 6}, "B3LYP-D4_harmonic_wavenumbers_cm⁻¹": "10i 23 39 48 86 119 198 210 212 214 223 229 252 256 264 457 459 459 503 503 518 750 752 753 807 812 822 823 826 839 844 845 857 1339 1342 1348 1353 1363 1377 1589 1591 1591 1592 1594 1597 1599 1603 1605 1610 1616 1617 3426 3426 3427 3428 3429 3430 3519 3520 3521 3521 3522 3523 3523 3524 3525 3526 3526 3526", "B3LYP-D4_atoms_Å": "Ir 0.000 0.000 0.000; N 1.758 0.210 -1.141; H 2.068 1.183 -1.234; H 2.551 -0.298 -0.734; H 1.658 -0.148 -2.097; N -0.247 2.089 0.063; H -1.231 2.370 -0.020; H 0.245 2.572 -0.697; H 0.093 2.512 0.933; N 0.247 -2.091 -0.073; H -0.400 -2.597 0.542; H 1.189 -2.386 0.206; H 0.100 -2.474 -1.013; N -1.755 -0.235 1.140; H -1.576 -0.641 2.066; H -2.435 -0.857 0.689; H -2.250 0.646 1.311; N -1.174 -0.069 -1.747; H -1.779 -0.898 -1.777; H -1.800 0.738 -1.839; H -0.620 -0.094 -2.610; N 1.172 0.058 1.748; H 1.578 0.983 1.928; H 1.966 -0.591 1.708; H 0.650 -0.191 2.595", "its_clusters_with_outer_waters": [{"hydrogen_bonds_given_to_the_outer_waters": 12, "hydrogen_bonds_taken_from_them": 0, "ωB97M-V_charge_on_them_e": 0.39, "B3LYP-D4_bonds_to_the_centre_Å": {"NH₃": [2.103, 2.105, 2.107, 2.107, 2.108, 2.109]}, "ωB97M-V_chemical_potential_less_that_with_no_outer_waters_kJ_per_mol": 0.4}], "the_first_cluster's_B3LYP-D4_atoms_Å": "Ir 0.000 0.000 0.000; N 1.354 0.522 -1.528; H 1.384 1.532 -1.714; H 2.315 0.252 -1.295; H 1.127 0.041 -2.408; N -0.652 1.996 0.188; H -0.744 2.260 1.178; H -1.572 2.152 -0.234; H -0.011 2.665 -0.259; N 0.629 -2.000 -0.182; H -0.177 -2.648 -0.190; H 1.243 -2.303 0.585; H 1.145 -2.172 -1.049; N -1.332 -0.540 1.535; H -0.910 -1.203 2.194; H -2.190 -0.980 1.199; H -1.612 0.273 2.095; N -1.482 -0.364 -1.452; H -2.279 -0.920 -1.113; H -1.882 0.501 -1.828; H -1.080 -0.864 -2.257; N 1.511 0.368 1.425; H 1.904 1.317 1.348; H 2.301 -0.275 1.316; H 1.197 0.269 2.400; O 2.313 -2.899 2.146; H 3.025 -2.320 2.461; H 2.702 -3.787 2.135; O 0.039 -2.502 3.716; H 0.812 -2.730 3.155; H -0.730 -2.995 3.345; O -1.830 -6.103 -1.453; H -1.614 -6.012 -2.395; H -1.180 -6.739 -1.116; O -1.055 2.076 3.151; H -0.532 1.424 3.674; H -1.670 2.482 3.778; O -4.364 -2.086 2.206; H -4.212 -1.246 2.666; H -3.596 -2.656 2.449; O 1.542 3.521 -1.206; H 1.506 4.447 -1.485; H 2.030 3.518 -0.350; O -2.162 -3.727 2.586; H -2.378 -4.616 2.906; H -1.980 -3.826 1.612; O 0.478 0.114 4.281; H 0.982 0.171 5.106; H 0.249 -0.842 4.161; O 2.694 3.154 1.272; H 2.353 3.742 1.965; H 3.659 3.210 1.353; O -3.867 -1.975 -0.487; H -4.643 -2.216 -1.015; H -4.168 -1.969 0.457; O -1.754 -3.698 -0.073; H -2.537 -3.167 -0.349; H -1.790 -4.541 -0.581; O 0.307 -1.425 -3.604; H 0.708 -2.304 -3.519; H 0.166 -1.312 -4.557"}], "run_times": ["a search by a learned potential (OrbMol-v2, with a cheap continuum), with single points and forces by B3LYP-D4 in C-PCM water in PySCF, 2 runs (27 to 28 atoms): 236 to 264 s each on 16 vCPUs (AMD EPYC).", "relaxation of the likeliest forms by B3LYP-D4 in C-PCM water, in PySCF, 3 runs (25 to 28 atoms): 249 to 490 s each on 8 vCPUs (AMD EPYC).", "a search by a learned potential (OrbMol-v2, with a cheap continuum), with single points by B3LYP-D4 in C-PCM water in PySCF, 2 runs (3 to 4 atoms): 18 to 19 s each on 8 vCPUs (AMD EPYC, Intel Xeon).", "relaxation of the likeliest forms by B3LYP-D4 in C-PCM water, in PySCF, 2 runs (3 to 4 atoms): 17 to 23 s each on 4 vCPUs (AMD EPYC).", "vibrations by B3LYP-D4 in C-PCM water, in PySCF, 2 runs (3 to 4 atoms): 5 to 7 s each on 4 vCPUs (AMD EPYC).", "def2-TZVPD single points in PySCF, in four functionals in SMD water, and in ωB97M-V also in C-PCM and a vacuum, 9 runs (3 to 25 atoms): 11 to 658 s each on 4 vCPUs (AMD EPYC, Intel Xeon).", "vibrations by B3LYP-D4 in C-PCM water, in PySCF, 3 runs (24 to 25 atoms): 527 to 573 s each on 16 vCPUs (AMD EPYC, Intel Xeon).", "a search of outer waters by a learned potential (OrbMol-v2, with a cheap continuum), 5 runs (40 to 61 atoms): 514 to 1,374 s each on 32 vCPUs (AMD EPYC).", "relaxation with outer waters by B3LYP-D4 in C-PCM water, in PySCF, 5 runs (40 to 61 atoms): 252 to 1,130 s each on 16 vCPUs (AMD EPYC).", "vibrations with outer waters by B3LYP-D4 in C-PCM water, in PySCF, 9 runs (40 to 61 atoms): 763 to 3,419 s each on 32 vCPUs (AMD EPYC).", "def2-TZVPD single points in PySCF, in three functionals in SMD water, 2 runs (60 to 61 atoms): 1,226 to 1,312 s each on 16 vCPUs (AMD EPYC).", "def2-TZVPD single points in PySCF, in three functionals in SMD water, 3 runs (40 atoms): 663 to 699 s each on 8 vCPUs (AMD EPYC)."]}